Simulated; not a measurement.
{"formula": "Ra3Fe2O6", "space_group": "I4/mmm", "property": "effective masses", "method": {"name": "r²SCAN+U without spin–orbit coupling or phonons, as the bare bands' conductivity masses, averaged over each edge's carriers at 300 K", "program": "The DFT code and BoltzTraP2 26.3.1", "known_error": "We have no test on magnets, whose masses depend strongly on the functional and the U."}, "notes": ["A carrier's mass is the harmonic mean over directions.", "The distance to the next band is the least at one k-point, among the states within 0.1 eV of the edge.", "The moments are held in their order, which a real crystal may have lost at 300 K. Another order, even of nearly the same energy, can halve or double a heavy mass.", "Values are capped at 50 mₑ. A heavier mass is only rough, and the interpolation's noise can make it far too light.", "These masses can depend strongly on the U, and with the same U two codes differed by a quarter in one of our tests. Real carriers in such a crystal may hop as small polarons, which are left out.", "The remaining notes are on the crystal's structure and ground state.", "Nearly all the compounds of Ra from which the hull is built are copies of like elements' compounds, so a missing competing phase is likelier than usual.", "In our tests on oxides, the gap in r²SCAN with a U missed measured ones by 0.5 eV on average, and was about as often too wide as too narrow.", "r²SCAN+U can choose the wrong magnetic order, or give one to a crystal that really has none."], "caution": "Some of these results are doubtful; see the notes after them.", "values": {"electron_mass_mₑ": 1.2, "electron_masses_by_direction_mₑ": {"in the ab plane": 0.97, "along c": 2.1}, "electron_density_of_states_mass_mₑ": 1.2, "effective_density_of_conduction_states_at_300_K_per_cm3": 3.2e+19, "distance_to_the_next_conduction_band_of_its_spin_eV": 0.61, "hole_mass_mₑ": 1.7, "hole_masses_by_direction_mₑ": {"in the ab plane": 1.1, "along c": "over 50"}, "hole_density_of_states_mass_mₑ": 8.9, "effective_density_of_valence_states_at_300_K_per_cm3": 6.6e+20, "distance_to_the_next_valence_band_of_its_spin_eV": 0.0}, "structure": {"cell": {"a": 4.061, "c": 22.281}, "sites": [["Ra", "2a", 0, 0, 0], ["Ra", "4e", 0, 0, 0.1809], ["Fe", "4e", 0, 0, 0.3962], ["O", "4e", 0, 0, 0.3116], ["O", "8g", 0, 0.5, 0.0881]], "relaxed_in": "r²SCAN+U (U = 2.5 eV on Fe)", "starting_structure": "a guess, made by putting other elements into another crystal's structure, with its cell estimated from like compounds, by learned potentials and a fit to DFT's volumes"}, "ground_state": {"method": "r²SCAN+U", "program": "dft", "energy_above_hull_meV_per_atom": 0, "magnetic_order": "antiferromagnetic"}, "notes_on_the_results": {"notes": ["Holes: 1.15 mₑ in the ab plane and over 1000 along c, with a harmonic mean of 1.72. Their density-of-states mass, with all bands and valleys, is 8.87 mₑ. Two bands of one spin meet at the edge, to within 5 meV.", "HSE06 puts a band edge in another valley, so the masses may differ from these.", "The magnetic cell is twice as large as the crystal's primitive cell. That folds the bands, so the next band can be the same one, brought from another wavevector."]}, "run_times": {"this_property": ["r²SCAN+U single point with band energies, 6 runs (22 atoms, 100 k-points, spin-polarised): from 33 s (bands at 1 k-point) to 5.2 min (bands at 320 k-points) on 16 vCPUs (Intel Xeon), summing to 18 min.", "BoltzTraP2, band interpolation and Boltzmann transport (22 atoms, 14 bands, 459 irreducible k-points): 4 s on 4 vCPUs (AMD EPYC).", "Together these used 4.8 vCPU-hours."]}}